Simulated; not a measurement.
{"formula": "Si3Cl8", "space_group": "F-43c", "property": "refractive index and optical absorption", "method": {"name": "r²SCAN+rVV10 by independent particles, moved to HSE06's gap, without excitons, local fields, phonons or spin–orbit coupling", "program": "dft", "known_error": "In our tests on three crystals of molecules or rare-gas atoms the refractive index was 6 to 9% too high, partly because their relaxed cells are denser than the measured ones."}, "notes": ["The onsets rest on HSE06's gap, which is too narrow in such crystals, and leave out excitons, which lower a real edge and so take back much of that error, or reverse it. In our two tests, that gap lay 0.3 and 0.4 eV above the measured edge of absorption.", "The remaining notes are on the crystal's structure and ground state.", "In a crystal of molecules, the gap in r²SCAN+rVV10 was typically 35 to 45% narrower than by G₀W₀ in our tests."], "structure": {"cell": {"a": 16.966}, "sites": [["Si", "8a", 0, 0, 0], ["Si", "8b", 0.25, 0.25, 0.25], ["Si", "32e", 0.0796, 0.0796, 0.0796], ["Cl", "32e", 0.3187, 0.3187, 0.3187], ["Cl", "96h", 0.0175, 0.1173, 0.1751]], "relaxed_in": "r²SCAN+rVV10", "starting_structure": "a measured one from the Crystallography Open Database"}, "values": {"refractive_index_at_long_wavelengths": 1.74, "electronic_permittivity": 3.02, "refractive_index_at_589_nm": 1.77, "abbe_number": 35, "onset_of_direct_absorption_at_1_per_μm_eV": 5.9, "onset_above_band_gap_eV": 0.0, "onset_of_direct_absorption_at_10_per_μm_eV": 5.9, "direct_absorption_at_589_nm_per_μm": 0, "efficiency_of_an_ideal_solar_cell_0.5_μm_thick_by_direct_absorption_percent": 0.0}, "ground_state": {"method": "r²SCAN+rVV10", "program": "dft", "energy_above_hull_meV_per_atom": 23, "magnetic_order": "none"}, "notes_on_the_results": {"notes": ["Every transition is moved up by 0.74 eV, which makes the least direct gap 5.90 eV, as in HSE06. That is also its band gap.", "The transition across r²SCAN+rVV10's least direct gap, at X, is weak: its Kane energy 2|p|²/m is 0.16 eV, as a mean over polarisations. That is summed over the 3 transitions within about 0.03 eV of the lowest. The first transition at that point whose mean Kane energy is 1 eV or more lies 0.10 eV higher. But absorption is strong just above that gap, so the transition across the least direct gap doesn't describe the edge.", "Up to 13 eV, the mean ε₂, smoothed by 0.1 eV, has 5 peaks, of which the lowest in energy and the most prominent are 5.8 at 6.0 eV, 2.6 at 6.7 eV, 4.5 at 8.8 eV and 5.0 at 12.1 eV.", "The remaining notes are on the crystal's structure and ground state.", "Its volume ends 6% smaller than in the measured structure from which it began. The calculation leaves out thermal and zero-point expansion."]}, "run_times": {"this_property": ["HSE06 single point with band energies (44 atoms, 2×2×2 k-mesh, bands at 1 k-point): 49 s on 32 vCPUs (Intel Xeon).", "r²SCAN+rVV10 single point with independent-particle optics (44 atoms, 16 k-points, 352 bands, k·p interpolation between the k-points): 31 s on 16 vCPUs (AMD EPYC).", "r²SCAN+rVV10 single point with independent-particle optics (44 atoms, 16 k-points, 1 k-point for the optics, 120 empty bands): 24 s on 16 vCPUs (AMD EPYC).", "Together these used 41 vCPU-minutes."]}}